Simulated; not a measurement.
{"formula": "MgZnSn2As4", "space_group": "I-4", "property": "point defect", "of": {"defect": "As vacancy"}, "method": {"name": "DD-RSH-CAM supercell at one k-point, with the atoms held where r²SCAN+rVV10 left them after a search in PBEsol, and corrected for its size", "program": "VASP 6.6.1, with our DFT code for the band gap and the permittivities, and pydefect 0.10.1 for the correction", "known_error": "Seven anion vacancies' levels were 0.2 eV from measured ones on average."}, "notes": ["Charges from +3 to −1 were calculated, in a supercell of 48 atoms whose images lie 11.1 Å apart. There, at one mean-value k-point, away from Γ, VASP relaxed twelve defect structures with PBEsol, and then, with r²SCAN+rVV10, the best at each charge that the defect held. A relaxation stops, often at its first step in the second functional, once it is predicted to gain under 4 meV more in the first or 8 meV in the second, and that gain is counted. One that runs out of steps may have up to 50 meV left. The size correction (after Kumagai and Oba) uses a static permittivity of 13.6 to 14.1 by axis."], "caution": "Some of these results are doubtful; see the notes after them.", "structure": {"cell": {"a": 5.942, "c": 11.848}, "sites": [["Mg", "2a", 0, 0, 0], ["Zn", "2c", 0, 0.5, 0.25], ["Sn", "2b", 0, 0, 0.5], ["Sn", "2d", 0, 0.5, 0.75], ["As", "8g", 0.2376, 0.2593, 0.1288]], "relaxed_in": "r²SCAN+rVV10", "starting_structure": "a calculated one from the Open Quantum Materials Database"}, "values": {"host_band_gap_eV": 1.11, "stable_charges": [1, 0, -1], "transition_levels": [{"charges": "+1/0", "above_valence_band_eV": 0.45, "below_conduction_band_eV": 0.66}, {"charges": "0/-1", "above_valence_band_eV": 0.68, "below_conduction_band_eV": 0.43}]}, "ground_state": {"method": "r²SCAN+rVV10", "program": "our DFT code", "energy_above_hull_meV_per_atom": 8, "magnetic_order": "none"}, "notes_on_the_results": {"notes": ["VASP then ran DD-RSH-CAM on three of the defect's structures and on the perfect cell, with the atoms held. Those are the states that were stable in r²SCAN or might become so, and the hybrid hasn't tested any other charge. The valence-band top is the perfect cell's highest level, moved by r²SCAN's step from its k-point to the true top, and the gap of 1.1 eV is DD-RSH-CAM's by our DFT code. These values leave out spin–orbit coupling, which narrows the ground state's gap by 0.08 eV. DD-RSH-CAM's share of exact exchange falls from 100% at short range to 9% at long range, which is the inverse of the crystal's electronic permittivity, and is half way between at 0.4 Å.", "As the Fermi level rises through the gap, the defect's charge goes from +1 to 0, then −1. (+1/0) lies 0.45 eV above the valence-band top and 0.66 eV below the conduction-band bottom. (0/−1) lies 0.68 eV above the valence-band top and 0.43 eV below the conduction-band bottom.", "Counting from the valence-band top, the study from r²SCAN+rVV10's energies, in HSE06's gap of 1.0 eV, has (+1/0) at 0.30 eV; (0/−1) at 0.56 eV. That puts (+1/0) 0.67 eV and (0/−1) 0.41 eV below HSE06's conduction-band bottom.", "At a charge of +1, its nearest Zn (at first 2.47 Å away) moves about 0.5 Å outwards, its nearest Mg (at first 2.59 Å away) moves about 0.2 Å inwards, and its 2 nearest Sn (at first 2.61 Å away) move by 0.1 to 0.4 Å inwards. At a charge of 0, with one unpaired electron and 62% of the atoms' spin on two Sn and two As, its nearest Zn (at first 2.47 Å away) moves about 0.5 Å outwards, its nearest Mg (at first 2.59 Å away) moves about 0.45 Å inwards, and its 2 nearest Sn (at first 2.61 Å away) move about 0.3 Å inwards. At a charge of −1, its nearest Zn (at first 2.47 Å away) moves about 0.5 Å outwards, its nearest Mg (at first 2.59 Å away) moves about 0.55 Å inwards, and its 2 nearest Sn (at first 2.61 Å away) move about 0.35 Å inwards.", "The charge 0 is stable by only 0.12 eV, which is within this method's error, so it may not be stable at all.", "The remaining notes are on the crystal's structure and ground state.", "At its size, the gap in r²SCAN+rVV10 is typically 20 to 40% too narrow, by our tests, and can be under half the real one."]}, "run_times": {"this_property": ["Our DFT code, r²SCAN DFPT permittivity and Born charges with their ground state (8 atoms, 200 k-points, further k-points of its own for the field's response): 70 s on 16 vCPUs (AMD EPYC).", "Our DFT code, RPA@r²SCAN dielectric matrix at one q-point with its ground state (8 atoms, 4 k-points, 873 empty bands, 150 eV screening cutoff): 25 s on 16 vCPUs (AMD EPYC).", "Our DFT code, DD-RSH-CAM single point (8 atoms, 75 k-points): 84 s on 16 vCPUs (AMD EPYC).", "Our DFT code, DD-RSH-CAM's screened stand-in single point with band energies (8 atoms, 75 k-points, bands at 1 k-point): 61 s on 16 vCPUs (AMD EPYC).", "Our DFT code, r²SCAN single point, 2 runs (8 atoms): 8 s (4×4×4 k-mesh) and 13 s (200 k-points) on 4 vCPUs.", "Our DFT code, r²SCAN single point with band energies, 3 runs (8 atoms): from 9 s (5×5×5 k-mesh, bands at 4 k-points) to 29 s (128 k-points, bands at 97 k-points) on 4 vCPUs (AMD EPYC), summing to 49 s.", "Our DFT code, HSE06 single point with band energies (8 atoms, 75 k-points, bands at 1 k-point): 51 s on 16 vCPUs (AMD EPYC).", "Our DFT code, r²SCAN DFPT Γ-point phonons, permittivity and Born charges with their ground state (8 atoms, 200 k-points, further k-points of its own for the field's response): 2.3 min on 16 vCPUs (AMD EPYC).", "pydefect, finite-size charge corrections, 13 runs: 2 to 4 s each on 4 vCPUs, summing to 37 s.", "Its runs, timed or not, include those on the perfect crystal, and the semilocal search for the defect's structures."]}}